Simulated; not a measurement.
{"formula": "AgNi3(HPO4)2(PO4)", "space_group": "C2/c", "property": "refractive index and optical absorption", "method": {"name": "r²SCAN+U by independent particles, moved to HSE06's gap, without excitons, local fields, phonons or spin–orbit coupling", "program": "dft", "known_error": "We have no test on magnets, and in our tests on 54 other crystals with direct gaps over 1.2 eV, it missed the refractive index measured below the gap by 3% on average."}, "notes": ["In a magnet one shift for all transitions is crude, and those within an ion's own shell, which colour many such crystals, are missing.", "The onsets share the error of HSE06's gap. In our tests on 44 magnetic insulators of 3d metals, HSE06 missed the measured gap, mostly an edge of absorption, by 0.7 eV on average, and was usually too wide.", "Coordinates of k are in the reciprocal axes of the conventional cell.", "The remaining notes are on the crystal's structure and ground state.", "In our tests on oxides of divalent Mn or Ni, the gap in r²SCAN with a U was mostly too narrow, by up to 1.8 eV.", "r²SCAN+U can choose the wrong magnetic order, or give one to a crystal that really has none."], "caution": "Some of these results are doubtful; see the notes after them.", "values": {"refractive_index_at_long_wavelengths": 1.75, "electronic_permittivity": 3.06, "refractive_index_at_589_nm": 1.77, "refractive_index_at_589_nm_by_polarisation": {"nearly perpendicular to the ab plane": 1.75, "at 6° from a": 1.77, "along b": 1.79}, "birefringence_at_long_wavelengths": 0.039, "birefringence_at_589_nm": 0.04, "abbe_number": 58, "onset_of_direct_absorption_at_1_per_μm_eV": 4.78, "onset_above_band_gap_eV": 0.07, "onset_of_direct_absorption_at_10_per_μm_eV": 6.15, "direct_absorption_at_589_nm_per_μm": 0, "efficiency_of_an_ideal_solar_cell_0.5_μm_thick_by_direct_absorption_percent": 0.0}, "structure": {"cell": {"a": 11.81, "b": 12.11, "c": 6.454, "beta": 113.85}, "sites": [["Ag", "4e", 0, 0.041, 0.25], ["Ni", "4e", 0, 0.7256, 0.25], ["Ni", "8f", 0.2121, 0.1631, 0.6225], ["H", "8f", 0.1144, 0.4898, 0.8093], ["P", "4e", 0, 0.318, 0.25], ["P", "8f", 0.2212, 0.1127, 0.1129], ["O", "8f", 0.0354, 0.2433, 0.4637], ["O", "8f", 0.1083, 0.3931, 0.266], ["O", "8f", 0.1374, 0.4059, 0.8435], ["O", "8f", 0.1572, 0.173, 0.8864], ["O", "8f", 0.1623, 0.0004, 0.6042], ["O", "8f", 0.2179, 0.181, 0.3089]], "relaxed_in": "r²SCAN+U (U = 2.4 eV on Ni)", "starting_structure": "a measured one from the Crystallography Open Database"}, "ground_state": {"method": "r²SCAN+U", "program": "dft", "energy_above_hull_meV_per_atom": 0, "magnetic_order": "ferrimagnetic", "kind_of_order_is_decided_in_this_method": false}, "notes_on_the_results": {"notes": ["Every transition is moved up by 1.46 eV, which makes the least direct gap 4.76 eV, as in HSE06. The band gap in HSE06 is 4.71 eV, and without a phonon or the flip of a spin nothing is absorbed between the two.", "The transition across r²SCAN+U's least direct gap, at a point near k = (0.4, 0.12, −0.07), is weak: its Kane energy 2|p|²/m is 0.03 eV, as a mean over polarisations. No transition at that point up to 3.0 eV higher has a mean Kane energy of 1 eV.", "Some polarisation reaches 1 per μm at 4.76 eV, but from 4.99 to 5.27 eV none does, and only at 5.32 eV do they all. The first polarisation lies at 31° from b and the last at 12° from c, 81° apart. In between, the strongest absorption falls back to 0.24 per μm, at 5.20 eV.", "A weaker band lies below the main absorption, and the onset at 1 per μm may be either's.", "The remaining notes are on the crystal's structure and ground state.", "The magnetic order is undecided, since the lowest states are too close to rank with confidence.", "The gap depends on the order: in r²SCAN+U and on the same k-points, another state, with opposed spins and no net moment, has a gap that is 0.06 eV wider."]}, "run_times": {"this_property": ["HSE06 single point with band energies (42 atoms, 12 k-points, bands at 6 k-points, spin-polarised): 94 s on 16 vCPUs (AMD EPYC).", "r²SCAN+U single point with independent-particle optics (42 atoms, 96 k-points, 296 bands, k·p interpolation between the k-points, spin-polarised): 3.0 min on 16 vCPUs (AMD EPYC).", "r²SCAN+U single point with independent-particle optics (42 atoms, 96 k-points, 1 k-point for the optics, 90 empty bands, spin-polarised): 3.5 min on 16 vCPUs (AMD EPYC).", "Together these used 2.1 vCPU-hours."]}}